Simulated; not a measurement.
{"formula": "Cs2Hg2PdCl8", "space_group": "C2/m", "property": "relaxed structure and formation energy", "method": {"name": "r²SCAN+rVV10", "program": "dft"}, "notes": ["A learned potential took the relaxation's first steps, and DFT finished it. No distortion of lower symmetry was looked for, except any that an order of spins or orbitals brings, so the crystal may be unstable against one.", "The values with spin–orbit coupling rest on a further run, with no atom moved. All the others leave it out.", "The hull is built from a list of measured and predicted phases of these elements, in the same method. Most of those were relaxed by a learned potential and then loosely by DFT, which in a few left the potential's cell as it was.", "In our tests the cohesive energies of 22 transition metals missed by 0.4 eV per atom on average, and a compound carries its elements' errors in proportion.", "A label such as Cl1 counts that element's sites, in the structure's order.", "Our list of phases has no other structure of this formula, so none was compared.", "In our tests on compounds of Rh, Ir, Pd, Pt or Au with oxygen or a halogen, the gap in r²SCAN+rVV10 was typically 30 to 50% narrower than HSE06's, which may itself be too wide."], "structure": {"cell": {"a": 11.91, "b": 6.831, "c": 9.917, "beta": 111.79}, "sites": [["Cs", "4i", 0.39, 0, 0.1705], ["Hg", "4i", 0.1303, 0, 0.4008], ["Pd", "2a", 0, 0, 0], ["Cl", "4i", 0.0823, 0, 0.692], ["Cl", "4i", 0.3418, 0, 0.5085], ["Cl", "8j", 0.1275, 0.2375, 0.1434]], "relaxed_in": "r²SCAN+rVV10", "before_relaxation": {"source": "a calculated one, made by putting other elements into a structure from the Materials Project or the Crystallography Open Database and relaxing it with the learned potential PET-OMat", "space_group": "C2/m", "cell": {"a": 12.234, "b": 7.276, "c": 10.594, "beta": 109.94}, "sites": [["Cs", "4i", 0.3914, 0, 0.1657], ["Hg", "4i", 0.1286, 0, 0.3869], ["Pd", "2a", 0, 0, 0], ["Cl", "4i", 0.0751, 0, 0.6862], ["Cl", "4i", 0.3312, 0, 0.4892], ["Cl", "8j", 0.121, 0.2242, 0.1329]]}}, "values": {"formation_energy_eV_per_atom": -1.336, "energy_above_hull_meV_per_atom": 0, "cohesive_energy_eV_per_atom": 2.72, "band_gap_eV": 2.08, "gap_is_direct": false, "least_direct_gap_eV": 2.09, "density_g_per_cm3": 4.69, "volume_Å3_per_atom": 28.81, "magnetic_order": "none", "formation_energy_with_spin_orbit_eV_per_atom": -1.333, "band_gap_with_spin_orbit_eV": 1.99, "least_direct_gap_with_spin_orbit_eV": 2.0, "dimensions_of_bonding": 3, "is_polar": false, "nearest_neighbours_Å": {"Pd–Cl": 2.31, "Hg–Cl": 2.34, "Cs–Cl": 3.44}, "neighbours": {"Cs": "10 Cl at 3.44 to 3.65 Å", "Hg": "5 Cl (2 at 2.34 to 2.35 and 3 at 3.02 to 3.15 Å, the nearest two 176° apart) [2 more Cl at 3.52 Å]", "Pd": "4 Cl at 2.31 Å [PdCl₄ square]", "Cl1": "2 Hg at 2.35 and 3.15 Å (100° apart) and 2 Cs at 3.65 Å", "Cl2": "1 Hg at 2.34 Å and 2 Cs at 3.58 and 3.61 Å", "Cl3": "1 Pd at 2.31 Å, 1 Hg at 3.02 Å (Pd–Cl–Hg 87°) and 3 Cs (2 at 3.44 and 1 at 3.53 Å)"}, "shortest_distances_of_other_pairs_Å": {"Hg–Pd": 3.69}, "lowest_mixture_of_other_formulas": [{"formula": "Cs2HgPdCl6", "space_group": "I4/mmm", "share_of_atoms": 0.684, "formation_energy_eV_per_atom": -1.483, "structure_is_from": "the Materials Project"}, {"formula": "CsHg5Cl11", "space_group": "C2/m", "share_of_atoms": 0.291, "formation_energy_eV_per_atom": -1.046, "structure_is_from": "the Materials Project"}, {"formula": "PdCl2", "space_group": "P2_1/c", "share_of_atoms": 0.026, "formation_energy_eV_per_atom": -0.712, "structure_is_from": "the Materials Project"}], "energy_above_that_mixture_meV_per_atom": 0}, "notes_on_the_results": {"notes": ["Through its 5 Cl, Hg shares edges with 1 Hg and 1 Pd. Through its 4 Cl, Pd shares edges with 2 Hg. That count leaves out Cs.", "The formation energy is relative to bcc Cs, solid Hg, fcc Pd (ferromagnetic in r²SCAN+rVV10, unlike the real metal; the moments lower that metal by about 10 meV per Pd atom) and Cl₂ molecules.", "The relaxed crystal is itself among the listed phases, one from OQMD.", "No moments survive from a start with parallel spins.", "The band gap is indirect, from the zone-boundary point k = (0.5, 0.5, 0) to a point near k = (0.04, 0.49, 0.44). The least direct gap lies at the zone-boundary point k = (0.5, 0.5, 0). Here k is in the reciprocal axes of the conventional cell."], "on_the_method": {"known_error": "On compounds with a large volume per atom in our tests, it missed measured formation enthalpies by 0.06 eV per atom and volumes by 1.7% on average. Its competing phases and elements may have used any of our builds. Put on one zero, their energies agreed within 0.13 meV per atom in nine of ten, but about one magnetic run in fifty ended in another state."}}, "run_times": {"relaxation_and_ground_state": ["The learned potential PET-MAD, first guess at the structure, which DFT may not use (13 atoms): 11 s on 4 vCPUs (Intel Xeon).", "r²SCAN+rVV10 single point, 2 runs (13 atoms): 11 s (18 k-points) and 23 s (24 k-points, spin-polarised) on 4 vCPUs (Intel Xeon).", "r²SCAN+rVV10 single point (13 atoms, 98 k-points): 10 s on 16 vCPUs (Intel Xeon).", "r²SCAN+rVV10 relaxation (13 atoms, 24 k-points, 6 steps): 9 s on 16 vCPUs (AMD EPYC).", "r²SCAN+rVV10 single point with band energies, 2 runs (13 atoms, 30 k-points): 5 s (bands at 39 k-points) and 14 s (bands at 74 k-points) on 16 vCPUs.", "r²SCAN+rVV10 single point with band energies (13 atoms, 30 k-points, bands at 15 k-points): 21 s on 4 vCPUs (Intel Xeon).", "r²SCAN+rVV10+SOC single point with band energies (13 atoms, 18 k-points, bands at 12 k-points): 14 s on 16 vCPUs (Intel Xeon).", "Together these used 18 vCPU-minutes."]}}